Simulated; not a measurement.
{"material": "amorphous Hf₇₀Al₁₆Si₈Ba₆ oxide", "family": "amorphous high-κ oxides", "design": {"base": "Hf", "second": "Si", "second_percent": 8, "third": "Al", "third_percent": 16, "fourth": "Ba", "fourth_percent": 6, "nitrogen": 0}, "nominal_atomic_percent": {"Al": 5.59, "Ba": 2.1, "Hf": 24.48, "O": 65.03, "Si": 2.8}, "method": "One cell of this glass, which learned potentials quenched from the melt and DFT then relaxed. One cell's values scatter about the glass's. Springs kept the hot anions from pairing. So fast a quench leaves more disorder than a real glass has, and the composition may really crystallise or unmix. VASP then calculated the cells in r²SCAN+rVV10 at one k-point, without spin. A cell counts as relaxed if no force is over 0.15 eV/Å. A learned potential proposes how the ions follow a strain or a field, and directions in which it slides are pinned. That can leave one cell's modulus a fifth too high. The moduli are Voigt's averages, an upper bound. Neighbours are counted within 1.32 times the cation's usual distance to its three nearest anions, and their means are over the cations. The mean bond length averages each kind of bond's median. The formation energy is from the elements' crystals and molecules, whose runs had their own cutoff and k-meshes, with no correction. The electrons' responses are plain r²SCAN's. The spectrum is of independent electrons on a finer mesh, with the empty bands raised by HSE06's shift. Tauc's line is fitted where α is 30,000 to 200,000 per cm, and no gap is given where it ends well below the cells' lowest transitions. The index is at 633 nm, from ε∞ in a finite field, with that spectrum's dispersion.", "check_against_measurements": {"summary": "Against measurements on dense films and bulk glasses of oxides and oxynitrides, this method's mean error, and its root-mean-square error in a change, were: density 1% low and 5% (45 cases); Young's modulus 18% low and 21% (29 cases); index 1% high and 3% (34 cases); dielectric constant κ 3% low and 37% (76 cases); Tauc gap 13% low and 23% (31 cases, and 1 with no value). Over amorphous materials of all sorts, they were 1% high and 2% for 50 bond lengths, and 1% high and 13% for 53 coordination numbers. No formation energy or thermal conductivity was compared.", "properties": {"density": {"bar": "met", "least_change_taken_as_resolved": "12%"}, "Young's modulus": {"bar": "missed, with an error in a change of 21% (23% among films), against a bar of 11% and 64% for predicting no change", "least_change_taken_as_resolved": "26%"}, "refractive index": {"bar": "missed, with an error in a change of 4.1% among films, against a bar of 3.5% and 19% for predicting no change", "least_change_taken_as_resolved": "7%"}, "dielectric constant κ": {"bar": "missed, with an error in a change of 37% (45% among films), against a bar of 15% and 90% for predicting no change", "least_change_taken_as_resolved": "57%"}, "Tauc gap": {"bar": "missed, with an error in a change of 23%, against a bar of 9% and 39% for predicting no change", "least_change_taken_as_resolved": "26%"}, "mean bond length": {"bar": "missed, with an error in a change of 2.7% among films, against a bar of 2% and 22% for predicting no change", "least_change_taken_as_resolved": "4%"}, "mean coordination number": {"bar": "missed, with an error in a change of 13% (15% among films), against a bar of 10% and 69% for predicting no change", "least_change_taken_as_resolved": "17%"}}}, "atoms_in_the_cell": {"Al": 6, "Ba": 2, "Hf": 25, "O": 67, "Si": 3}, "density_g_per_cm3": 7.946, "youngs_modulus_gpa": 142.478, "mean_coordination": 6.222, "mean_bond_length_angstrom": 2.115, "formation_energy_ev_per_atom": -3.567, "static_dielectric_constant": 16.021, "refractive_index": 1.985, "tauc_gap_ev": 5.713, "bulk_modulus_gpa": 113.855, "shear_modulus_gpa": 55.163, "electronic_dielectric_constant": 3.839, "hse06_gap_between_levels_at_gamma_ev": 5.553, "failures": [], "structure_from_the_learned_potential": {"cubic_cell_side_angstrom": 10.832, "positions_angstrom": {"Al": [[6.712, 6.329, 6.826], [4.954, 8.48, 6.613], [6.779, 7.882, 3.838], [0.414, 9.054, 7.309], [2.713, 1.861, 3.509], [7.844, 8.873, 6.88]], "Ba": [[4.608, 2.384, 0.229], [9.832, 0.957, 6.146]], "Hf": [[3.52, 9.364, 9.814], [4.263, 6.717, 1.151], [8.755, 5.963, 8.963], [10.137, 2.682, 2.681], [8.665, 10.519, 2.355], [0.896, 0.838, 9.72], [3.069, 10.829, 6.749], [1.359, 5.975, 2.467], [0.023, 3.618, 8.273], [9.134, 9.341, 9.874], [1.894, 6.294, 6.688], [4.682, 5.762, 8.995], [8.512, 4.998, 4.512], [4.574, 10.619, 3.594], [1.266, 6.773, 10.01], [8.464, 2.304, 10.389], [6.789, 3.582, 7.479], [10.186, 8.331, 4.379], [1.131, 3.833, 4.951], [3.037, 3.189, 7.725], [6.611, 0.008, 8.845], [2.736, 8.181, 4.266], [4.167, 5.138, 4.548], [6.797, 4.989, 1.743], [1.006, 9.732, 1.767]], "O": [[0.004, 9.97, 8.929], [4.654, 8.774, 0.718], [6.137, 0.926, 4.021], [2.704, 9.722, 2.943], [6.209, 9.752, 7.11], [6.859, 9.952, 1.683], [1.233, 7.653, 8.118], [2.942, 4.438, 6.174], [4.983, 10.758, 9.947], [4.813, 3.778, 8.475], [1.17, 8.106, 5.642], [10.501, 10.149, 3.352], [0.338, 5.01, 6.663], [10.76, 6.213, 0.987], [6.889, 2.014, 8.793], [2.537, 0.132, 8.995], [1.21, 0.626, 0.802], [6.426, 7.224, 1.4], [8.023, 7.36, 7.747], [1.118, 2.621, 6.702], [3.968, 9.482, 5.408], [4.974, 5.013, 2.559], [3.038, 3.536, 3.912], [9.837, 6.427, 4.286], [1.707, 2.792, 9.258], [9.818, 9.542, 0.961], [8.037, 0.352, 10.325], [7.366, 2.328, 5.94], [3.59, 7.252, 9.935], [0.912, 7.916, 2.987], [7.108, 3.516, 3.617], [10.102, 1.812, 8.975], [8.323, 5.59, 0.1], [3.282, 0.873, 4.839], [2.609, 5.411, 8.496], [5.259, 8.675, 3.476], [7.132, 6.162, 3.568], [7.046, 3.217, 0.677], [7.038, 8.808, 10.13], [5.247, 5.319, 0.064], [9.643, 8.971, 6.251], [8.395, 10.096, 8.077], [2.405, 5.813, 0.744], [8.942, 4.636, 2.329], [9.277, 1.404, 1.364], [10.078, 3.538, 0.44], [8.056, 5.12, 6.431], [8.628, 1.33, 3.778], [9.903, 3.47, 4.648], [6.74, 5.353, 8.547], [3.733, 6.958, 5.651], [0.929, 1.908, 3.685], [8.767, 3.838, 8.567], [8.284, 8.853, 3.687], [1.746, 5.776, 4.549], [9.899, 7.532, 9.688], [4.058, 1.604, 7.32], [5.628, 4.905, 5.955], [5.304, 7.104, 7.676], [1.149, 10.515, 6.636], [6.702, 7.802, 5.665], [0.687, 4.178, 2.739], [3.313, 6.751, 2.965], [10.786, 5.305, 9.314], [3.825, 1.222, 2.313], [3.736, 9.145, 7.819], [1.72, 8.679, 0.119]], "Si": [[7.22, 2.063, 4.328], [6.308, 8.745, 0.761], [9.651, 5.042, 0.892]]}}, "structure_relaxed_by_dft": {"cubic_cell_side_angstrom": 10.816, "positions_angstrom": {"Al": [[6.705, 6.331, 6.825], [4.94, 8.461, 6.594], [6.758, 7.862, 3.832], [0.421, 9.03, 7.289], [2.721, 1.865, 3.495], [7.824, 8.876, 6.866]], "Ba": [[4.597, 2.379, 0.199], [9.851, 0.957, 6.116]], "Hf": [[3.501, 9.339, 9.79], [4.255, 6.701, 1.158], [8.745, 5.95, 8.929], [10.128, 2.675, 2.666], [8.646, 10.505, 2.353], [0.903, 0.838, 9.705], [3.079, 0.004, 6.734], [1.35, 5.969, 2.472], [0.026, 3.608, 8.27], [9.118, 9.327, 9.848], [1.899, 6.281, 6.681], [4.686, 5.755, 8.99], [8.489, 4.984, 4.516], [4.567, 10.588, 3.574], [1.246, 6.758, 10.002], [8.456, 2.291, 10.378], [6.785, 3.576, 7.482], [10.164, 8.317, 4.37], [1.126, 3.834, 4.937], [3.035, 3.193, 7.71], [6.592, 0.011, 8.838], [2.728, 8.171, 4.259], [4.182, 5.141, 4.537], [6.787, 4.976, 1.73], [0.994, 9.718, 1.762]], "O": [[0.007, 9.953, 8.907], [4.628, 8.763, 0.723], [6.129, 0.906, 4.047], [2.689, 9.717, 2.942], [6.187, 9.742, 7.101], [6.826, 9.952, 1.688], [1.235, 7.639, 8.118], [2.953, 4.444, 6.153], [4.957, 10.735, 9.935], [4.815, 3.78, 8.456], [1.155, 8.079, 5.645], [10.475, 10.137, 3.352], [0.345, 4.997, 6.667], [10.736, 6.215, 1.0], [6.874, 2.02, 8.81], [2.537, 0.136, 8.956], [1.231, 0.629, 0.806], [6.422, 7.218, 1.389], [7.997, 7.376, 7.754], [1.138, 2.615, 6.694], [3.971, 9.471, 5.39], [4.957, 5.014, 2.542], [3.037, 3.543, 3.899], [9.818, 6.409, 4.26], [1.708, 2.782, 9.251], [9.802, 9.527, 0.954], [8.027, 0.339, 10.311], [7.371, 2.333, 5.944], [3.594, 7.239, 9.923], [0.911, 7.911, 2.991], [7.085, 3.512, 3.621], [10.09, 1.8, 8.969], [8.308, 5.579, 0.086], [3.279, 0.873, 4.825], [2.614, 5.392, 8.486], [5.225, 8.626, 3.458], [7.102, 6.144, 3.575], [7.041, 3.2, 0.689], [7.008, 8.811, 10.108], [5.252, 5.304, 0.069], [9.625, 8.954, 6.245], [8.378, 10.098, 8.06], [2.4, 5.812, 0.742], [8.918, 4.631, 2.331], [9.279, 1.387, 1.348], [10.065, 3.534, 0.447], [8.073, 5.147, 6.451], [8.61, 1.338, 3.758], [9.886, 3.466, 4.641], [6.735, 5.352, 8.548], [3.735, 6.953, 5.637], [0.939, 1.907, 3.67], [8.756, 3.82, 8.547], [8.264, 8.827, 3.67], [1.73, 5.783, 4.547], [9.891, 7.512, 9.674], [4.077, 1.615, 7.31], [5.642, 4.903, 5.952], [5.286, 7.088, 7.659], [1.162, 10.482, 6.604], [6.684, 7.796, 5.659], [0.681, 4.174, 2.742], [3.301, 6.732, 2.966], [10.772, 5.285, 9.314], [3.842, 1.223, 2.306], [3.72, 9.12, 7.795], [1.708, 8.663, 0.12]], "Si": [[7.204, 2.057, 4.332], [6.283, 8.741, 0.761], [9.629, 5.039, 0.895]]}}, "run_times": ["melt and quench on the learned potential PET-MAD-S 1.6 (with VASP's single points, to correct its pressure), 6 runs (97 to 103 atoms): 7,712 to 9,700 s each on 4 vCPUs (AMD EPYC).", "r²SCAN+rVV10 relaxation in VASP, 6 runs (97 to 103 atoms): 252 to 819 s each on 16 vCPUs (AMD EPYC, Intel Xeon).", "r²SCAN response to a field in VASP, 4 runs (100 to 103 atoms): 930 to 2,330 s each on 16 vCPUs (AMD EPYC, Intel Xeon).", "r²SCAN+rVV10 force constants in VASP, 4 runs (100 to 103 atoms): 620 to 1,050 s each on 16 vCPUs (AMD EPYC, Intel Xeon).", "r²SCAN+rVV10 elastic constants in VASP, 6 runs (97 to 103 atoms): 810 to 1,367 s each on 16 vCPUs (AMD EPYC, Intel Xeon).", "HSE06 levels in VASP, 4 runs (100 to 103 atoms): 206 to 249 s each on 16 vCPUs (Intel Xeon).", "r²SCAN optical spectrum in VASP, 4 runs (100 to 103 atoms): 601 to 921 s each on 16 vCPUs (Intel Xeon)."]}